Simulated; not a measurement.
{"formula": "Rb2TiBr4F2", "space_group": "I4/mmm", "property": "spin–orbit splittings at the band edges", "method": {"name": "r²SCAN with spin–orbit coupling", "program": "dft", "known_error": "In our tests on 11 semiconductors with no atom heavier than tellurium, r²SCAN's split-off energies were typically 5% under the measured ones (in Carrier and Wei, arXiv:cond-mat/0403409), while its gaps are usually too narrow, and its spin splittings have had only one test against measurement (Sakano et al., arXiv:1205.3005)."}, "notes": ["The bands, and so the gap, were made self-consistent with spin–orbit coupling, with no atom moved.", "The crystal has an inversion, which with time reversal keeps every level twofold, so no band's spins are split.", "Coordinates of k are in the reciprocal axes of the conventional cell.", "The remaining notes are on the crystal's structure and ground state.", "The gap of a halide in r²SCAN+rVV10 is typically 25 to 35% too narrow, by our tests."], "values": {"r²SCAN_gap_without_the_coupling_eV": 1.77, "r²SCAN_gap_with_the_coupling_eV": 1.75, "valence_top_at": "Γ", "conduction_bottom_at": "zone-boundary point k = (0, 0, 1)", "valence_spin_splitting_meV": 0, "valence_spin_splitting_coefficient_α_eV_Å": 0, "conduction_spin_splitting_meV": 0, "conduction_spin_splitting_coefficient_α_eV_Å": 0}, "structure": {"cell": {"a": 7.383, "c": 9.322}, "sites": [["Rb", "4d", 0, 0.5, 0.25], ["Ti", "2a", 0, 0, 0], ["Br", "8h", 0.244, 0.244, 0], ["F", "4e", 0, 0, 0.195]], "relaxed_in": "r²SCAN+rVV10", "starting_structure": "a calculated one, made by putting other elements into a structure from the Materials Project or the Crystallography Open Database and relaxing it with the learned potential PET-OMat"}, "ground_state": {"method": "r²SCAN+rVV10", "program": "dft", "energy_above_hull_meV_per_atom": 34, "magnetic_order": "none"}, "notes_on_the_results": {"notes": ["Without the coupling, neither edge is a threefold level that lies clear of the other bands, so no split-off energy is given."]}, "run_times": {"this_property": ["r²SCAN single point, 2 runs (9 atoms): 7 s (45 k-points) and 12 s (144 k-points) on 4 vCPUs (Intel Xeon).", "r²SCAN single point with band energies, 2 runs (9 atoms, 45 k-points): 6 s (bands at 6 k-points) and 9 s (bands at 37 k-points) on 4 vCPUs (Intel Xeon).", "r²SCAN+SOC single point with band energies (9 atoms, 45 k-points, with a search for the band edges over many further k-points): 11 s on 16 vCPUs (Intel Xeon).", "Together these used 5.2 vCPU-minutes."]}}